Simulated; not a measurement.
{"formula": "Ca2Al2Hf2O9", "space_group": "Pbcn", "property": "point defect", "of": {"defect": "O vacancy", "site": ["O", "8d", 0.0125, 0.2318, 0.9266]}, "method": {"name": "DD-RSH-CAM supercell at one k-point, with the atoms held where r²SCAN left them after a search in PBEsol, and corrected for its size", "program": "VASP 6.6.1, with our DFT code for the band gap and the permittivities, and pydefect 0.10.1 for the correction", "known_error": "Seven anion vacancies' levels were 0.2 eV from measured ones on average."}, "notes": ["Only the nearest neighbours are listed, so longer bonds may be left out.", "The remaining notes are on the crystal's structure and ground state.", "The gap in r²SCAN is typically 20 to 30% too narrow, by our tests."], "caution": "Some of these results are doubtful; see the notes after them.", "values": {"host_band_gap_eV": 8.49, "stable_charges": [2, 0, -1, -2], "further_charges_may_be_stable": true, "transition_levels": [{"charges": "+2/0", "above_valence_band_eV": 5.15, "below_conduction_band_eV": 3.34}, {"charges": "0/-1", "above_valence_band_eV": 7.5, "below_conduction_band_eV": 1.0}, {"charges": "-1/-2", "above_valence_band_eV": 7.53, "below_conduction_band_eV": 0.97}]}, "structure": {"cell": {"a": 9.074, "b": 5.53, "c": 14.904}, "sites": [["Ca", "8d", 0.0643, 0.1392, 0.1442], ["Al", "8d", 0.1586, 0.3073, 0.528], ["Hf", "8d", 0.1537, 0.3587, 0.8326], ["O", "4c", 0, 0.4816, 0.25], ["O", "8d", 0.0125, 0.2318, 0.9266], ["O", "8d", 0.1636, 0.3108, 0.4095], ["O", "8d", 0.1645, 0.0309, 0.7724], ["O", "8d", 0.2279, 0.4227, 0.0723]], "relaxed_in": "r²SCAN", "starting_structure": "a guess, made by putting other elements into another crystal's structure, and relaxing or resizing it with learned potentials"}, "ground_state": {"method": "r²SCAN", "program": "our DFT code", "energy_above_hull_meV_per_atom": 0, "magnetic_order": "none"}, "notes_on_the_results": {"notes": ["Charges from +2 to −4 were calculated, in a supercell of 120 atoms whose images lie 10.6 Å apart. There, at one mean-value k-point, away from Γ, VASP relaxed 22 defect structures with PBEsol, and then, with r²SCAN, the best at each charge that the defect held. A relaxation stops, often at its first step in the second functional, once it is predicted to gain under 4 meV more in the first or 8 meV in the second, and that gain is counted. One that runs out of steps may have up to 50 meV left. The size correction (after Kumagai and Oba) uses a static permittivity of 10.1 to 13.8 by axis. Of three sites it is on the one that is lowest at a charge of +2, by 0.13 and 0.73 eV in PBEsol. Its other charges were started only there, and on another site its levels may differ. Of the five sites that O has, only three were calculated.", "VASP then ran DD-RSH-CAM on seven of the defect's structures and on the perfect cell, with the atoms held. Those are the states that were stable in r²SCAN or might become so, and the hybrid hasn't tested any other charge. The valence-band top is the perfect cell's highest level, moved by r²SCAN's step from its k-point to the true top, and the gap of 8.5 eV is DD-RSH-CAM's by our DFT code. These values leave out spin–orbit coupling, which hardly changes the ground state's gap. DD-RSH-CAM's share of exact exchange falls from 100% at short range to 29% at long range, which is the inverse of the crystal's electronic permittivity, and is half way between at 0.3 Å. Where a band edge is made of d levels whose shell isn't full, DD-RSH-CAM's gap can be far too wide: by 1 to 3 eV in the monoxides from MnO to NiO (Liu et al., 2020, J. Phys.: Condens. Matter 32, 015502). In our tests it is 0.7 eV too wide in TiO₂, whose shell is empty, and in LiCoO₂, whose cobalt has no moment, it is 6.5 eV where HSE06 gives 4.2.", "The study in r²SCAN has these doubts. A charge more negative than −2 would be unusual for this defect, and isn't counted. Whether a charge more negative than −2 is stable isn't known, since that turns on an energy that this method can't give. The hybrid ran only on its structures, so a level beside a charge of −3 isn't settled here either.", "As the Fermi level rises through the gap, the defect's charge seems to go from +2 to 0, then −1, then −2, then −3. (+2/0) lies 5.15 eV above the valence-band top and 3.34 eV below the conduction-band bottom. It takes more than one electron at once (negative U), and there the charge +1 lies 0.19 eV higher. (0/−1) lies 7.50 eV above the valence-band top and 1.00 eV below the conduction-band bottom. (−1/−2) lies 7.53 eV above the valence-band top and 0.97 eV below the conduction-band bottom. (−2/−3) isn't settled, and came out 7.97 eV above the valence-band top and 0.53 eV below the conduction-band bottom.", "Counting from the valence-band top, the study from r²SCAN's energies, in HSE06's gap of 6.8 eV, has (+2/0) at 3.89 eV; (0/−1) at 6.14 eV; (−1/−2) at 6.25 eV; (−2/−3) at 6.59 eV. That puts (+2/0) 2.96 eV, (0/−1) 0.70 eV, (−1/−2) 0.59 eV and (−2/−3) 0.26 eV below HSE06's conduction-band bottom. Not all of that study's levels are settled.", "At a charge of +2, one Al atom nearby moves 1.1 Å away from the site, and then has 4 O at 1.73 to 1.89 Å. At a charge of 0, its nearest Al (at first 1.74 Å away) moves about 0.25 Å inwards, and its nearest Hf (at first 2.02 Å away) moves about 0.05 Å outwards. At a charge of −1, with one unpaired electron and 62% of the atoms' spin on one Hf, its nearest Al (at first 1.74 Å away) moves about 0.25 Å inwards, and its nearest Hf (at first 2.02 Å away) moves about 0.1 Å inwards. At a charge of −2, its nearest Al (at first 1.74 Å away) moves about 0.3 Å inwards, and its nearest Hf (at first 2.02 Å away) moves about 0.1 Å inwards. At a charge of −3, with one unpaired electron and 64% of the atoms' spin on one Hf, its nearest Al (at first 1.74 Å away) moves about 0.35 Å inwards, and its nearest Hf (at first 2.02 Å away) moves about 0.25 Å inwards.", "At a charge of −1, DD-RSH-CAM leaves a force of 0.7 eV/Å, net of any in the perfect cell, on an atom, so that state might gain up to some tenths of an eV by relaxing.", "At a charge of −3 the defect has more electrons than its kind usually holds. The extra electrons may be trapped on the host's atoms beside it, and no run shows whether they would be lower if trapped far away.", "The charge −1 is stable by only 0.02 eV, which is within this method's error, so it may not be stable at all. In the study in r²SCAN, the last electron at a charge of −1 and −2 is bound hardly more deeply, if at all, than one that traps itself in the perfect crystal, which gains 0.68 eV with its self-interaction avoided. So it may belong or pass to the host, and those charges may not be stable."]}, "run_times": {"this_property": ["Our DFT code, r²SCAN DFPT permittivity and Born charges with their ground state (60 atoms, 12 k-points, further k-points of its own for the field's response): 79 s on 16 vCPUs (Intel Xeon).", "Our DFT code, RPA@r²SCAN dielectric matrix at one q-point with its ground state (60 atoms, 2 k-points, 3,120 empty bands, 100 eV screening cutoff): 10 min on 16 vCPUs (Intel Xeon).", "Our DFT code, DD-RSH-CAM single point (60 atoms, 8 k-points): 2.0 min on 32 vCPUs (AMD EPYC).", "Our DFT code, DD-RSH-CAM's screened stand-in single point with band energies (60 atoms, 8 k-points, bands at 2 k-points): 3.4 min on 32 vCPUs (AMD EPYC).", "Our DFT code, HSE06 single point with band energies (60 atoms, 8 k-points, bands at 2 k-points): 2.5 min on 32 vCPUs (AMD EPYC).", "Our DFT code, r²SCAN single point with band energies (60 atoms, 30 k-points, bands at 4 k-points): 24 s on 16 vCPUs (Intel Xeon).", "Our DFT code, r²SCAN DFPT Γ-point phonons, permittivity and Born charges with their ground state (60 atoms, 12 k-points, further k-points of its own for the field's response): 6.5 min on 16 vCPUs (Intel Xeon).", "pydefect, finite-size charge corrections, 30 runs: 2 to 4 s each on 4 vCPUs, summing to 79 s.", "Its runs, timed or not, include those on the perfect crystal, and the semilocal search for the defect's structures."]}}